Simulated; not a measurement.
{"formula": "GdLu3S6", "space_group": "P2_1/m", "property": "refractive index and optical absorption", "method": {"name": "r²SCAN by independent particles, moved to HSE06's gap, without excitons, local fields, phonons or spin–orbit coupling", "program": "dft", "known_error": "We have no test on magnets, and in our tests on 54 other crystals with direct gaps over 1.2 eV, it missed the refractive index measured below the gap by 3% on average."}, "notes": ["In a magnet one shift for all transitions is crude, and those within an ion's own shell, which colour many such crystals, are missing. r²SCAN misplaces the f levels of Gd, so the transitions from or to them are unreliable.", "The onsets share the error of HSE06's gap. In our tests on 150 semiconductors to which it gave 1 to 4 eV, HSE06 missed the measured gap by 0.3 eV on average, and was up to about 1 eV too narrow in ionic ones.", "The remaining notes are on the crystal's structure and ground state.", "The gap in r²SCAN is typically 20 to 30% too narrow, by our tests.", "r²SCAN can choose the wrong magnetic order, or give one to a crystal that really has none."], "caution": "Some of these results are doubtful; see the notes after them.", "structure": {"cell": {"a": 10.881, "b": 3.884, "c": 11.114, "beta": 109.04}, "sites": [["Gd", "2e", 0.0472, 0.25, 0.1941], ["Lu", "2e", 0.161, 0.25, 0.5859], ["Lu", "2e", 0.4383, 0.25, 0.333], ["Lu", "2e", 0.6815, 0.25, 0.0014], ["S", "2e", 0.1153, 0.25, 0.9635], ["S", "2e", 0.3948, 0.25, 0.5602], ["S", "2e", 0.4769, 0.25, 0.1126], ["S", "2e", 0.7379, 0.25, 0.7728], ["S", "2e", 0.8038, 0.25, 0.2507], ["S", "2e", 0.9188, 0.25, 0.5945]], "relaxed_in": "r²SCAN", "starting_structure": "a measured one from the Crystallography Open Database"}, "values": {"refractive_index_at_long_wavelengths": 2.54, "electronic_permittivity": 6.45, "refractive_index_at_589_nm": 2.72, "refractive_index_at_589_nm_by_polarisation": {"at 5° from a": 2.69, "along b": 2.73, "nearly perpendicular to the ab plane": 2.73}, "birefringence_at_long_wavelengths": 0.025, "birefringence_at_589_nm": 0.037, "abbe_number": null, "onset_of_direct_absorption_at_1_per_μm_eV": 2.51, "onset_above_band_gap_eV": 0.74, "onset_of_direct_absorption_at_10_per_μm_eV": 3.57, "direct_absorption_at_589_nm_per_μm": 0.045, "efficiency_of_an_ideal_solar_cell_0.5_μm_thick_by_direct_absorption_percent": 9.6}, "ground_state": {"method": "r²SCAN", "program": "dft", "energy_above_hull_meV_per_atom": 3, "magnetic_order": "ferromagnetic", "kind_of_order_is_decided_in_this_method": false}, "notes_on_the_results": {"notes": ["Every transition is moved up by 0.49 eV, which makes the least direct gap 1.77 eV, as in HSE06. That is also its band gap.", "The transition across r²SCAN's least direct gap, at Γ, is forbidden or nearly so: its Kane energy 2|p|²/m is under 0.01 eV. The first transition at that point whose mean Kane energy is 1 eV or more lies 1.35 eV higher.", "Direct absorption that is under 1 per μm, but can still matter in a thick piece, begins at the least direct gap of 1.77 eV.", "Some polarisation reaches 1 per μm at 2.36 eV, and at 2.59 eV all of them do, a spread of 0.22 eV. The first polarisation lies at 19° from c and the last along b, 90° apart.", "Up to 9 eV, the mean ε₂, smoothed, has a peak of 9.1 at 5.3 eV.", "Light of 589 nm lies above the direct gap, so the index there is the real part of a complex one, which we haven't tested and which can change fast with the wavelength. The mean index rises by 0.1679 from 656 to 486 nm, for an Abbe number of 10.2, which doesn't count, since the crystal absorbs at or near those wavelengths.", "Sunlight (AM1.5G) offers 20.4 mA/cm² above the band gap of 1.77 eV, of which a film 500 nm thick on a mirror, with no reflection at its front, absorbs 7.2. With only the radiative loss of a perfect absorber with that gap, a film's efficiency would be 9.6%.", "The remaining notes are on the crystal's structure and ground state.", "The magnetic order is undecided, since the lowest states are too close to rank with confidence.", "The gap depends on the order: in r²SCAN and on the same k-points, another state, with opposed spins and no net moment, has a gap that is 0.05 eV wider."]}, "run_times": {"this_property": ["HSE06 single point with band energies (20 atoms, 18 k-points, bands at 3 k-points, spin-polarised): 96 s on 16 vCPUs (AMD EPYC).", "PBEsol+U single point (20 atoms, 8 k-points, spin-polarised): 17 s on 4 vCPUs (AMD EPYC).", "HSE06 single point (20 atoms, 18 k-points, spin-polarised): 5.8 min on 16 vCPUs (AMD EPYC).", "r²SCAN single point with independent-particle optics, 2 runs (20 atoms, 100 k-points, spin-polarised): 85 s (1 k-point for the optics, 83 empty bands) and 74 min (138 empty bands) on 16 vCPUs.", "Together these used 22 vCPU-hours."]}}